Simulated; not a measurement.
{"formula": "Pa3Ni4Si4", "space_group": "Immm", "property": "electric field gradients and quadrupole couplings", "method": {"name": "r²SCAN", "program": "our DFT code", "known_error": "In our tests on 74 crystals, 83 quadrupole couplings of various elements lay typically 10% from the measured ones, and within 25% four times in five, though small ones can be far off."}, "notes": ["The gradients are for atoms at rest. Vzz is the tensor's principal value of largest size. A coupling is the size of eQVzz/h, for the isotope's tabulated quadrupole moment Q (Stone, IAEA, INDC(NDS)-0833, 2021). A site's number counts its element's sites in the structure's order.", "Spin–orbit coupling is left out, which can move the gradients at and beside Pa. In our tests it moved some heavy elements' by next to nothing, and Bi's in Bi₂Se₃ by over half.", "The remaining notes are on the crystal's structure and ground state.", "Few compounds of Pa have been made, so a missing competing phase is likelier than usual.", "DFT can miss strong correlation in the 5f bands of protactinium, so the real states at the Fermi level may be quite different."], "caution": "Some of these results are doubtful; see the notes after them.", "values": {"sites": {"Pa1": {"Vzz_1e21_V_per_m2": null}, "Pa2": {"Vzz_1e21_V_per_m2": null}, "Ni1": {"Vzz_1e21_V_per_m2": 0.16, "asymmetry": 0.41, "Vzz_axis": "along b", "isotope": "61Ni", "quadrupole_coupling_size_MHz": 0.618, "highest_NQR_line_MHz": 0.317}, "Ni2": {"Vzz_1e21_V_per_m2": 2.91, "asymmetry": 0.28, "Vzz_axis": "along a", "isotope": "61Ni", "quadrupole_coupling_size_MHz": 11.4, "highest_NQR_line_MHz": 5.77}, "Si1": {"Vzz_1e21_V_per_m2": -2.01, "asymmetry": 0.85}, "Si2": {"Vzz_1e21_V_per_m2": -0.65, "asymmetry": 0.39}}}, "structure": {"cell": {"a": 3.957, "b": 3.957, "c": 22.921}, "sites": [["Pa", "2a", 0, 0, 0], ["Pa", "4j", 0.5, 0, 0.3507], ["Ni", "4i", 0, 0, 0.2492], ["Ni", "4j", 0.5, 0, 0.098], ["Si", "4i", 0, 0, 0.4486], ["Si", "4j", 0.5, 0, 0.1974]], "relaxed_in": "r²SCAN", "starting_structure": "a calculated one from the Alexandria database"}, "ground_state": {"method": "r²SCAN", "program": "our DFT code", "energy_above_hull_meV_per_atom": 0, "magnetic_order": "none"}, "notes_on_the_results": {"notes": ["In 10²¹ V/m², Vzz comes out as −10.8 (asymmetry 0.74) at Pa1 and −6.17 (asymmetry 0.21) at Pa2. That isn't given as a value, since the f shell may be partly filled, and this calculation can't be relied on for which of its orbitals are filled.", "At Ni1, a coarser mesh of k-points changes the gradient by 23%.", "By Löwdin's projections, Ni1's d orbitals hold 8.82 electrons, and dxy + dx²−y² − (dxz + dyz)/2 − dz² is −0.05, with z along the axis of Vzz; Ni2's d orbitals hold 8.76 electrons, and dxy + dx²−y² − (dxz + dyz)/2 − dz² is −0.05, with z along the axis of Vzz. These counts move charge from anions to cations, so they compare only between sites with like neighbours, and to about 0.03 electron. A positive imbalance makes Vzz more positive, but uneven p orbitals, which aren't counted, often outweigh it.", "The gradient at Ni1 and Ni2 is less sure than the known error says. In our repeats of gradients over 0.3 × 10²¹ V/m² that passed our other checks, our DFT code's and VASP's sizes differed by over a quarter at 17 of 48 sites of Ni and 12 of 44 of Ir, against 4% of all others.", "At Si1 and Si2, a coarser mesh of k-points may change the gradient by up to a quarter, or by 0.04 × 10²¹ V/m² where it is small.", "Where the asymmetry is near 1, Vzz's sign and axis say little."]}, "run_times": {"this_property": ["Our DFT code, r²SCAN single point with electric field gradients, 2 runs (11 atoms): 24 s (560 k-points) and 60 s (1,024 k-points) on 16 vCPUs (Intel Xeon).", "Our DFT code, r²SCAN single point (11 atoms, 560 k-points): 35 s on 16 vCPUs (Intel Xeon).", "Together these used 32 vCPU-minutes."]}}